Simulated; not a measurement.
{"formula": "C2H8AuClN4S2", "space_group": "C2/c", "property": "electric field gradients and quadrupole couplings", "method": {"name": "r²SCAN+rVV10", "program": "dft", "known_error": "These runs use's own PAW data, which differ from the ground state's."}, "notes": ["The gradients are for atoms at rest. Vzz is the tensor's principal value of largest size. A coupling is the size of eQVzz/h, for the isotope's tabulated quadrupole moment Q (Stone, IAEA, INDC(NDS)-0833, 2021). A site's number counts its element's sites in the structure's order.", "Spin–orbit coupling is left out, which can move the gradients at and beside Au. In our tests it moved some heavy elements' by next to nothing, and Bi's in Bi₂Se₃ by over half.", "Our tests had no ²H, and no ¹⁴N in a molecule. Where water or a CH₃, NH₃ or NH₄ group turns, a measured coupling is an average, and can be far smaller.", "The remaining notes are on the crystal's structure and ground state.", "In a crystal of molecules, the gap in r²SCAN+rVV10 was typically 35 to 45% narrower than by G₀W₀ in our tests.", "With spin–orbit coupling a gap in r²SCAN+rVV10 is usually too narrow, so it needn't be nearer the real one than the gap without."], "caution": "The crystal's structure or ground state is in some doubt; see the notes after the results.", "values": {"sites": {"Au": {"Vzz_1e21_V_per_m2": -57.1, "asymmetry": 0.52, "Vzz_axis": "towards a neighbouring S", "isotope": "197Au", "quadrupole_coupling_size_MHz": 755, "highest_NQR_line_MHz": 394}, "C": {"Vzz_1e21_V_per_m2": 3.15, "asymmetry": 0.09}, "N1": {"Vzz_1e21_V_per_m2": -7.17, "asymmetry": 0.36, "isotope": "14N", "quadrupole_coupling_size_MHz": 3.54, "highest_NQR_line_MHz": 2.98}, "N2": {"Vzz_1e21_V_per_m2": -7.14, "asymmetry": 0.33, "isotope": "14N", "quadrupole_coupling_size_MHz": 3.53, "highest_NQR_line_MHz": 2.94}, "H1": {"Vzz_1e21_V_per_m2": 3.01, "asymmetry": 0.21, "isotope": "2H", "quadrupole_coupling_size_MHz": 0.208, "highest_NQR_line_MHz": 0.167}, "H2": {"Vzz_1e21_V_per_m2": 3.29, "asymmetry": 0.18, "isotope": "2H", "quadrupole_coupling_size_MHz": 0.227, "highest_NQR_line_MHz": 0.181}, "H3": {"Vzz_1e21_V_per_m2": 3.48, "asymmetry": 0.17, "isotope": "2H", "quadrupole_coupling_size_MHz": 0.241, "highest_NQR_line_MHz": 0.191}, "H4": {"Vzz_1e21_V_per_m2": 3.24, "asymmetry": 0.19, "isotope": "2H", "quadrupole_coupling_size_MHz": 0.224, "highest_NQR_line_MHz": 0.179}, "S": {"Vzz_1e21_V_per_m2": 20.0, "asymmetry": 0.52, "isotope": "33S", "quadrupole_coupling_size_MHz": 33.6, "highest_NQR_line_MHz": 17.5}, "Cl": {"Vzz_1e21_V_per_m2": -1.28, "asymmetry": 0.78, "isotope": "35Cl", "quadrupole_coupling_size_MHz": 2.52, "highest_NQR_line_MHz": 1.38}}}, "structure": {"cell": {"a": 8.445, "b": 15.812, "c": 6.573, "beta": 100.18}, "sites": [["Au", "4a", 0, 0, 0], ["C", "8f", 0.2518, 0.3618, 0.2778], ["N", "8f", 0.1766, 0.4304, 0.1943], ["N", "8f", 0.2059, 0.2867, 0.1987], ["H", "8f", 0.0984, 0.4248, 0.0575], ["H", "8f", 0.1138, 0.2817, 0.0772], ["H", "8f", 0.2071, 0.4883, 0.2525], ["H", "8f", 0.229, 0.2656, 0.7524], ["S", "8f", 0.0969, 0.1355, 0.5085], ["Cl", "4e", 0, 0.6331, 0.25]], "relaxed_in": "r²SCAN+rVV10", "starting_structure": "a measured one from the Crystallography Open Database"}, "ground_state": {"method": "r²SCAN+rVV10", "program": "dft", "energy_above_hull_meV_per_atom": 54, "magnetic_order": "none"}, "notes_on_the_results": {"notes": ["By Löwdin's projections in the DFT code, Au's d orbitals hold 9.68 electrons, and dxy + dx²−y² − (dxz + dyz)/2 − dz² is +0.25, with z along the axis of Vzz. These counts move charge from anions to cations, so they compare only between sites with like neighbours, and to about 0.03 electron. A positive imbalance makes Vzz more positive, but uneven p orbitals, which aren't counted, often outweigh it.", "The gradient at Au is less sure than the known error says. Those of linear gold(I) were 11 to 38% too small, and those of square-planar gold(III) up to 1.9 mm/s off, most of all where the measured one is near zero.", "The remaining notes are on the crystal's structure and ground state.", "Its cell's c ends 8% shorter than in the measured structure from which it began. The calculation leaves out thermal and zero-point expansion."]}, "run_times": {"this_property": ["r²SCAN+rVV10 single point with electric field gradients (36 atoms, 96 k-points): 45 s on 4 vCPUs (Intel Xeon).", "r²SCAN+rVV10 single point (36 atoms, 96 k-points): 16 s on 16 vCPUs (AMD EPYC).", "Together these used 7.3 vCPU-minutes."]}}